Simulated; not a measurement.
{"formula": "Zn(NH3)2(NH2)Br", "space_group": "P2_1/c", "property": "spin–orbit splittings at the band edges", "method": {"name": "r²SCAN with spin–orbit coupling", "program": "dft", "known_error": "In our tests on 11 semiconductors with no atom heavier than tellurium, r²SCAN's split-off energies were typically 5% under the measured ones (in Carrier and Wei, arXiv:cond-mat/0403409), while its gaps are usually too narrow, and its spin splittings have had only one test against measurement (Sakano et al., arXiv:1205.3005)."}, "notes": ["The bands, and so the gap, were made self-consistent with spin–orbit coupling, with no atom moved.", "The crystal has an inversion, which with time reversal keeps every level twofold, so no band's spins are split.", "The remaining notes are on the crystal's structure and ground state.", "The gap in r²SCAN+rVV10 is typically 20 to 30% too narrow, by our tests."], "values": {"r²SCAN_gap_without_the_coupling_eV": 4.21, "r²SCAN_gap_with_the_coupling_eV": 4.18, "valence_top_at": "Γ", "conduction_bottom_at": "Γ", "valence_spin_splitting_meV": 0, "valence_spin_splitting_coefficient_α_eV_Å": 0, "conduction_spin_splitting_meV": 0, "conduction_spin_splitting_coefficient_α_eV_Å": 0}, "structure": {"cell": {"a": 7.367, "b": 5.92, "c": 14.225, "beta": 119.25}, "sites": [["Zn", "4e", 0.1173, 0.1377, 0.2794], ["N", "4e", 0.1491, 0.6981, 0.7864], ["N", "4e", 0.2824, 0.2417, 0.4372], ["N", "4e", 0.2781, 0.246, 0.2034], ["H", "4e", 0.232, 0.7417, 0.7492], ["H", "4e", 0.2315, 0.1148, 0.9568], ["H", "4e", 0.2358, 0.7434, 0.8652], ["H", "4e", 0.2272, 0.109, 0.6592], ["H", "4e", 0.2769, 0.1151, 0.4847], ["H", "4e", 0.2692, 0.1212, 0.1516], ["H", "4e", 0.4346, 0.2349, 0.9574], ["H", "4e", 0.4313, 0.2327, 0.7591], ["Br", "4e", 0.234, 0.7534, 0.058]], "relaxed_in": "r²SCAN+rVV10", "starting_structure": "a calculated one from the Open Quantum Materials Database"}, "ground_state": {"method": "r²SCAN+rVV10", "program": "dft", "energy_above_hull_meV_per_atom": 0, "magnetic_order": "none"}, "notes_on_the_results": {"notes": ["Without the coupling, neither edge is a threefold level that lies clear of the other bands, so no split-off energy is given."]}, "run_times": {"this_property": ["r²SCAN single point, 2 runs (52 atoms): 6 s (18 k-points) and 8 s (80 k-points) on 16 vCPUs.", "r²SCAN single point with band energies, 3 runs (52 atoms, 18 k-points): from 7 s (bands at 20 k-points) to 21 s (bands at 49 k-points) on 16 vCPUs, summing to 48 s.", "r²SCAN+SOC single point with band energies (52 atoms, 18 k-points, with a search for the band edges over many further k-points): 14 s on 16 vCPUs (AMD EPYC).", "Together these used 20 vCPU-minutes."]}}